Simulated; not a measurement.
{"material": "Cr(110) on C-ended W₂C(110) (ζ-Fe₂N structure)", "family": "metal films on conducting carbides and nitrides", "design": {"metal": "Cr(110)", "substrate": "W2C(110):C"}, "interface": "Cr(110) on C-ended W₂C(110) (ζ-Fe₂N structure)", "metal_structure": "bcc", "model": "A clean film on a clean face, at 0 K. It is strained to a common cell with at least six of its atoms to a layer, and never to a smaller one or a multiple of that, even where the two lattices match, so it usually meets the face at many different sites. The work of adhesion is the work to part them, or twice the metal's surface energy if that is less. The contact angle follows from it by the Young–Dupré equation.", "method": "r²SCAN+rVV10 with PAW at 450 eV, in our DFT code. The learned potential PET-MAD searched for the face's reconstruction and the film's placing, and DFT relaxed the lowest that it found, with the ceramic's lower half held and the film's outer layers rigid. There is no dipole correction. The metal's surface energy is for the film's own strain, by r²SCAN+rVV10 in our DFT code, with its own PAW datasets and a smooth cutoff centred on 480 eV. The crystal was strained in the plane as the film is, and its planes' spacing was relaxed. A slab of eight such planes, with one cell in the plane and so no room to reconstruct, was relaxed, and counted from that crystal. With no strain that method gives 3.13 J/m², against 3.13 at 450 eV in our DFT code. Each material's crystal, the ceramic's surface energy and an insulator's band edges were calculated once beforehand, and aren't among this design's timed runs. The crystals and edges are from our DFT code, and a surface energy whose method isn't given above is from our DFT code.", "check_against_measurements": {"summary": "The work of adhesion was compared with published wetting, mostly read at second hand (Samsonov 1980, Xiao 1996, Nicholas 1998, Frage 2002, and others). Nearly all is of liquid drops, whose works were divided by 0.78, the median ratio of the liquids' measured tensions to the calculated surface energies. Only six pairs on these crystals were scored, too few for a verdict. Changes between Ag, Cu, Co and Ni on TiN were 0.89 J/m² off, against 1.68 for predicting none. The one change of substrate was 2.7 J/m² off, against a single doubtful angle for Co on ZrN, so the least change is supported only for a change of metal. On TiN and TiC, Ag, Cu, Co and Sn came out 0.5 to 1.2 J/m² too high. Pairs that reacted in the laboratory or were disputed were left out, though some are allowed here, such as Co on TiC. The angle was not scored, and the height is unchecked. Those six are all on the rock salt structure. Two that were found later, Cu on Mo₂C and Ag on Ti₂SnC, were missed by 0.1 and 0.2 J/m². The second was calculated to wet fully, so its value is just twice silver's surface energy. The other structures are unchecked, as are films of Sb, Bi and compounds.", "properties": {"work of adhesion": {"bar": "missed, with an error in a change of 1.30 J/m² where at most 0.45 was allowed, on 4 independent changes where 8 were needed", "least_change_taken_as_resolved": "1.5 J/m²"}}}, "warnings": ["This face's ending names its highest atoms, or an ionic crystal's highest cation, which needn't make up its whole outer plane.", "This method makes chromium far too magnetic, with 2.4 to 2.8 μB inside test films and a lattice constant of 2.945 Å in our DFT code, and 2.7 μB and 2.950 Å for the crystal in VASP, against a measured 0.62 μB and 2.884 Å (as quoted by Harris-Lee et al. 2021, arXiv:2103.02532). Held nonmagnetic, in cells of other strains, its surface energy was a quarter higher, and its work to part about 0.1 J/m² higher on three oxides and 1.0 higher on one nitride. So its values needn't be real chromium's.", "The pair was screened for reactions by a potential with no spin, which can miss this metal's."], "caution": "Some of these results are doubtful; see the notes after them.", "work_of_adhesion_J_per_m2": 3.73, "work_to_part_J_per_m2": 3.73, "work_to_part_before_sides_relax_J_per_m2": 4.44, "work_to_part_by_PET_MAD_J_per_m2": 4.52, "given_back_as_sides_relax_J_per_m2": {"film": 0.39, "ceramic": 0.32}, "contact_angle_degrees": 70, "metal_surface_energy_J_per_m2": 2.79, "ceramic_surface_energy_mean_of_both_faces_J_per_m2": 3.34, "first_layer_above_highest_ceramic_atom_angstrom": 1.5, "first_layer_to_nearest_ceramic_atom": {"Cr–W": {"least_angstrom": 2.47, "mean_angstrom": 2.76, "film_atoms": 6, "film_atoms_near_the_least": 4, "near_means_within_angstrom": 0.35}, "Cr–C": {"least_angstrom": 2.01, "mean_angstrom": 2.33, "film_atoms": 6, "film_atoms_near_the_least": 4, "near_means_within_angstrom": 0.35}}, "in_the_top_angstrom_of_a_cell_of_the_bare_face": "4 C and 2 W", "area_angstrom2": 39.9, "film_principal_strains": [0.0644, 0.0184], "angle_as_laid_between_film_shortest_in_plane_bond_and_face_shortest_repeat_degrees": 0.0, "k_mesh": [5, 3, 1], "crystals": ["W₂C is indexed in Pbcn, with a = 4.710 Å, b = 6.064 Å, c = 5.195 Å, as DFT relaxed it. It started from the Materials Project's entry mp-2034, which PET-MAD relaxed first."], "structure_relaxed_by_PET_MAD": {"cell_angstrom": [[0.0, -5.195, 0.0], [7.679, 0.0, 0.0], [0.0, 0.0, 28.664]], "elements": ["W", "W", "C", "C", "C", "C", "W", "W", "W", "W", "W", "W", "W", "W", "C", "C", "C", "C", "W", "W", "W", "W", "W", "W", "W", "W", "C", "C", "C", "C", "W", "W", "W", "W", "W", "W", "Cr", "Cr", "Cr", "Cr", "Cr", "Cr", "Cr", "Cr", "Cr", "Cr", "Cr", "Cr", "Cr", "Cr", "Cr", "Cr", "Cr", "Cr", "Cr", "Cr", "Cr", "Cr", "Cr", "Cr"], "positions_angstrom": [[2.898, -2.099, 15.396], [6.694, -0.492, 15.484], [1.002, -1.267, 15.97], [4.76, -1.197, 15.725], [3.694, -3.95, 14.931], [7.529, -3.853, 14.861], [1.752, -4.728, 14.944], [5.57, -3.063, 14.776], [4.372, -0.379, 13.828], [0.546, -2.148, 13.908], [3.229, -3.055, 12.895], [7.078, -4.734, 12.921], [2.028, -0.416, 12.008], [5.873, -2.171, 12.0], [3.952, -1.295, 11.965], [0.116, -1.294, 12.002], [6.636, -3.888, 11.043], [2.795, -3.903, 11.033], [4.719, -4.764, 11.02], [0.871, -3.021, 11.052], [7.377, -0.422, 10.085], [3.537, -2.176, 10.085], [6.082, -3.032, 9.182], [2.242, -4.761, 9.183], [4.942, -0.327, 8.243], [1.103, -2.272, 8.242], [6.859, -1.285, 8.284], [3.019, -1.313, 8.284], [3.2, -4.058, 5.502], [7.039, -3.735, 5.5], [0.01, -4.768, 7.279], [3.85, -3.025, 7.279], [2.428, -0.471, 6.526], [6.268, -2.126, 6.526], [1.415, -3.071, 5.757], [5.256, -4.722, 5.756], [2.538, -6.229, 17.48], [0.083, -8.157, 16.74], [5.152, -9.749, 17.321], [2.746, -8.958, 17.398], [0.259, -5.363, 17.572], [5.192, -7.282, 17.382], [3.936, -8.05, 19.223], [1.47, -9.668, 19.253], [6.505, -6.382, 19.196], [1.355, -7.216, 19.248], [6.496, -8.937, 19.135], [4.021, -5.43, 19.242], [2.682, -6.315, 21.081], [0.122, -8.046, 21.081], [5.242, -9.778, 21.081], [2.682, -8.912, 21.081], [0.122, -5.449, 21.081], [5.242, -7.181, 21.081], [3.962, -8.046, 23.164], [1.402, -9.778, 23.164], [6.522, -6.315, 23.164], [1.402, -7.181, 23.164], [6.522, -8.912, 23.164], [3.962, -5.449, 23.164]]}, "structure_relaxed_by_DFT": {"cell_angstrom": [[0.0, -5.195, 0.0], [7.679, 0.0, 0.0], [0.0, 0.0, 28.664]], "elements": ["W", "W", "C", "C", "C", "C", "W", "W", "W", "W", "W", "W", "W", "W", "C", "C", "C", "C", "W", "W", "W", "W", "W", "W", "W", "W", "C", "C", "C", "C", "W", "W", "W", "W", "W", "W", "Cr", "Cr", "Cr", "Cr", "Cr", "Cr", "Cr", "Cr", "Cr", "Cr", "Cr", "Cr", "Cr", "Cr", "Cr", "Cr", "Cr", "Cr", "Cr", "Cr", "Cr", "Cr", "Cr", "Cr"], "positions_angstrom": [[2.95, -2.1, 15.408], [6.74, -0.505, 15.445], [1.034, -1.262, 15.939], [4.815, -1.239, 15.712], [3.694, -3.945, 14.885], [7.536, -3.875, 14.839], [1.764, -4.773, 14.778], [5.568, -3.054, 14.696], [4.408, -0.383, 13.812], [0.579, -2.168, 13.885], [3.259, -3.046, 12.89], [7.11, -4.734, 12.896], [2.036, -0.41, 12.012], [5.882, -2.181, 12.003], [3.957, -1.293, 11.946], [0.124, -1.3, 11.978], [6.634, -3.892, 11.03], [2.795, -3.896, 11.027], [4.716, -4.759, 11.02], [0.872, -3.026, 11.049], [7.377, -0.422, 10.085], [3.537, -2.176, 10.085], [6.082, -3.032, 9.182], [2.242, -4.761, 9.183], [4.942, -0.327, 8.243], [1.103, -2.272, 8.242], [6.859, -1.285, 8.284], [3.019, -1.313, 8.284], [3.2, -4.058, 5.502], [7.039, -3.735, 5.5], [0.01, -4.768, 7.279], [3.85, -3.025, 7.279], [2.428, -0.471, 6.526], [6.268, -2.126, 6.526], [1.415, -3.071, 5.757], [5.256, -4.722, 5.756], [2.487, -6.35, 17.639], [0.083, -8.225, 16.785], [5.183, -9.823, 17.458], [2.629, -9.021, 17.561], [0.142, -5.552, 17.705], [5.22, -7.27, 17.498], [3.919, -8.092, 19.579], [1.356, -9.806, 19.633], [6.466, -6.37, 19.586], [1.354, -7.253, 19.622], [6.489, -8.953, 19.541], [3.928, -5.503, 19.59], [2.64, -6.363, 21.653], [0.08, -8.095, 21.653], [5.2, -9.826, 21.653], [2.64, -8.961, 21.653], [0.08, -5.497, 21.653], [5.2, -7.229, 21.653], [3.92, -8.095, 23.735], [1.36, -9.826, 23.735], [6.479, -6.363, 23.735], [1.36, -7.229, 23.735], [6.479, -8.961, 23.735], [3.92, -5.497, 23.735]]}, "notes_on_the_results": {"warnings": ["To fit the cell, the film's area is enlarged by over 5%. The metal's surface energy is that strained film's. The comparison with measurements used unstrained ones, so it doesn't test this one.", "The work to part, the contact angle and any cap on the work of adhesion are the strained film's too. A thick film or a drop would shed the strain, and its values would need a less strained cell."]}, "run_times": ["search of a film's placings with PET-MAD (60 atoms): 35 s on 16 vCPUs (Intel Xeon).", "r²SCAN+rVV10 relaxation of a slab in our DFT code, 5 runs (24 to 60 atoms): 32 to 575 s each on 16 vCPUs (AMD EPYC).", "r²SCAN+rVV10 relaxation of a metal's crystal and slab in our DFT code, 2 runs (16 atoms): 45 to 75 s each on 16 vCPUs (AMD EPYC)."]}